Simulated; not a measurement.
{"formula": "Ga2GeO4", "space_group": "Ama2", "property": "vacancy", "of": {"defect": "Ga vacancy", "ends_as": "Ge on Ga's site beside a vacancy of Ge", "charge": 0}, "method": {"name": "r²SCAN supercell, relaxed in a fixed cell", "program": "dft", "known_error": "In 25 pure metals the vacancy's energy was 0.3 eV from the measured one on average and up to 1.1 eV off, and five vacancies other than O's in compounds with a gap were 0.2 to 1.1 eV too low; no alloy or metallic compound was checked, and of magnetic compounds only two oxides, whose O vacancies were 0.3 and 0.9 eV too high."}, "notes": ["It is in a supercell of 112 atoms that repeats every 12.8 Å.", "In the compound the chemical potential of Ga is at most its element's, and wherever it is lower, the vacancy costs less by as much.", "Only the neutral defect was calculated, though in a crystal with a gap a charged one may cost less.", "The remaining notes are on the crystal's structure and ground state.", "The gap in r²SCAN is typically 20 to 30% too narrow, by our tests."], "caution": "Some of these results are doubtful; see the notes after them.", "values": {"formation_energy_with_its_atom_put_in_its_element_eV": 3.69, "the_same_with_no_atom_moved_eV": 9.46, "element_as": "α-Ga (space group Cmce)", "change_of_net_moment_muB": 1.0}, "structure": {"cell": {"a": 8.284, "b": 9.78, "c": 5.077}, "sites": [["Ga", "8c", 0.0505, 0.1667, 0], ["Ge", "4b", 0.25, 0.0807, 0.4879], ["O", "4a", 0, 0, 0.1148], ["O", "4b", 0.25, 0.1902, 0.1768], ["O", "8c", 0.0786, 0.1971, 0.6438]], "relaxed_in": "r²SCAN", "starting_structure": "a guess, made by putting other elements into another crystal's structure, and relaxing or resizing it with learned potentials"}, "ground_state": {"method": "r²SCAN", "program": "dft", "energy_above_hull_meV_per_atom": 124, "magnetic_order": "none"}, "notes_on_the_results": {"notes": ["Relaxing moves the nearest atoms: 4 O by 0.08 Å inwards on average. One Ge atom moves into the empty site and leaves its own, so the defect is an antisite beside a vacancy of Ge. The distances that shorten by 0.4 Å or more, to under 3.6 Å, are 1 Ge–O from 2.92 to 1.72 Å, 1 Ge–O from 3.90 to 1.80 Å, 1 Ge–O from 4.66 to 1.80 Å, 1 Ga–Ge from 3.51 to 3.08 Å, 1 Ga–Ge from 6.12 to 3.14 Å, 1 Ge–O from 2.92 to 2.44 Å and 6 more, which may include new bonds.", "The crystal's gap in r²SCAN is 3.86 eV, and the vacancy leaves 1.0 empty states in it, about 1.0 eV above the valence band.", "Many real oxides, nitrides and halides trap a hole on one or two anions beside a cation's vacancy, and a functional without exact exchange tends to spread it. So such a vacancy's empty levels may lie much deeper in the gap, and nothing here shows that it is a shallow acceptor.", "A learned potential (PET-OMat) gave DFT its first guess. It also pushed the atoms around this vacancy to look for other minima, and the lowest that it reached in that way led DFT to a higher form. Eight further starting structures for DFT had a new bond between two of the vacancy's anions, or one anion moved into the empty site. Those gave no clearly lower form. The potential also relaxed nearby atoms of other elements into the empty site. Only its lowest result was a further starting structure for DFT, with one Ge moved in from 3.1 Å away. That led to the lowest form. No run began with a new bond between the anions around the site that the Ge left, which might lower the form with the moved Ge. A form with the site still empty could persist behind a barrier, which wasn't calculated. Such a search can miss a still lower form. Also relaxed: the same site from its first guess, 1.34 eV higher (its largest move is O's 1.22 Å, its shortest new contact is Ge–O at 1.75 Å and its highest filled level lies about 0.4 eV above the valence band); the same site from a starting structure with bonded anions, 1.75 eV higher (its largest move is O's 1.41 Å, its shortest new contact is Ge–O at 1.80 Å and its highest filled level lies about 0.7 eV above the valence band); the same site from a pushed guess, 1.89 eV higher (its largest move is O's 1.28 Å, its shortest new contact is Ge–O at 1.75 Å and its highest filled level lies about 0.4 eV above the valence band); the same site from a starting structure with an anion in the empty site, 4.34 eV higher; the same site from a starting structure with bonded anions, 4.61 eV higher. Part of that comparison is only on the relaxation's coarser k-points."]}, "run_times": {"this_property": ["The learned potential PET-OMat, relaxations of a supercell with a vacancy (111 atoms, 1 defect position): 2.1 min on 16 vCPUs (AMD EPYC).", "r²SCAN relaxation in a fixed cell, 22 runs (111 atoms, 4 k-points): from 44 s (spin-polarised, 6 steps) to 4.0 min (12 steps) on 16 vCPUs, summing to 41 min.", "r²SCAN single point, 24 runs (111 atoms, spin-polarised): from 23 s to 2.3 min (both of those: 4 k-points) on 16 vCPUs, summing to 22 min.", "r²SCAN single point, 2 runs (14 atoms): 15 s (32 k-points) and 19 s (128 k-points) on 4 vCPUs (Intel Xeon).", "r²SCAN relaxation in a fixed cell, 3 runs (4 k-points): from 85 s (111 atoms, 9 steps) to 3.5 min (111 atoms, spin-polarised, 11 steps) on 16 vCPUs (Intel Xeon), summing to 6.6 min.", "r²SCAN single point, 4 runs (111 atoms, 4 k-points, spin-polarised): 5.8 to 13 min each on 4 vCPUs (Intel Xeon), summing to 41 min.", "r²SCAN single point (111 atoms, 16 k-points, spin-polarised): 2.9 min on 16 vCPUs (Intel Xeon).", "Together these used 23 vCPU-hours.", "Its runs, timed or not, include those on the perfect crystal, but not any shared ones behind its element's energy.", "Besides those, the learned potential PET-OMat, relaxations with an atom of another element moved into the empty site: 16 min on 16 vCPUs (AMD EPYC), for 64 vacancies at once."]}}